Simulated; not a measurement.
{"formula": "Ti2IrPt", "space_group": "P4/mmm", "property": "orbital make-up of the electronic states", "method": {"name": "r²SCAN, with Löwdin's projections of the states", "program": "our DFT code", "known_error": "In our tests on 61 crystals, our DFT code and VASP agreed within 0.05 eV on a centre and 1 point on a share nine times in ten, but another choice of orbitals often changes a share by 10 to 60% of itself, and typically moves a centre by 0.1 eV, or by 0.3 for an early metal's d and 0.7 for a metal's p."}, "notes": ["Our DFT code projects the states on free atoms' orbitals, made orthogonal by Löwdin's method, and our own script averages over energy, so counts and shares are approximate.", "A shell's centre is the mean energy of the middle 80% of its filled states, over all its element's atoms, and its marks are the means around their 10% and 90% points. Its count includes its share of the bonds, so a formally empty shell has one too.", "Energies are from the Fermi level, and states are counted down to −12 eV, or −17 for Ti 3d. A shell may have gaps between its marks, so its centre is a mean and needn't be a level. Weight in a distant band can pull a mark far out, and the centre too.", "Densities of states are of both spins, and are converged to about 5%, except beside narrow peaks and in dips. Those at the Fermi level are averaged over about 0.1 eV, so beside a steep edge they take in its tail.", "The rest of the states lies in shells that aren't named, such as most elements' outer s, or in no orbital, as between the atoms. Most metals' empty p shells aren't projected on, so their neighbours' counts and shares take in part of that weight.", "These states are calculated without spin–orbit coupling, which would split Ir 5d and Pt 5d.", "The remaining notes are on the crystal's structure and ground state.", "r²SCAN can give a metal moments that are too large, or that the real one lacks, and can choose the wrong order."], "structure": {"cell": {"a": 4.049, "c": 3.688}, "sites": [["Ti", "2e", 0, 0.5, 0.5], ["Ir", "1a", 0, 0, 0], ["Pt", "1c", 0.5, 0.5, 0]], "relaxed_in": "r²SCAN", "starting_structure": "a calculated one from the Alexandria database"}, "values": {"filled_shells": {"Ti 3d": {"electrons_per_atom": 2.8, "centre_eV": -2.34, "lower_mark_eV": -5.3, "upper_mark_eV": -0.3}, "Ir 5d": {"electrons_per_atom": 8.0, "centre_eV": -3.29, "lower_mark_eV": -5.3, "upper_mark_eV": -1.6}, "Pt 5d": {"electrons_per_atom": 8.8, "centre_eV": -4.31, "lower_mark_eV": -5.7, "upper_mark_eV": -2.2}}, "states_at_the_fermi_level_per_eV_per_atom": 0.67, "mean_states_per_eV_per_atom_in_ranges_from_the_fermi_level": {"−1.5 to 0 eV": 0.7, "−0.3 to 0 eV": 0.82, "0 to 0.3 eV": 0.62, "0 to 1.5 eV": 0.96}, "shares_at_the_fermi_level_percent": {"Ti 3d": 70, "Ir 5d": 10, "Pt 5d": 7, "the rest": 13}, "states_at_the_fermi_level_per_eV_per_atom_of_its_element": {"Ti 3d": 0.94, "Ir 5d": 0.27, "Pt 5d": 0.19}}, "ground_state": {"method": "r²SCAN", "program": "our DFT code", "energy_above_hull_meV_per_atom": 34, "magnetic_order": "antiferromagnetic"}, "notes_on_the_results": {"notes": ["Within 1.5 eV of the Fermi level the density of states, per eV and atom and averaged over about 0.1 eV, is highest (1.76) at the upper end of that range. Within 1.5 eV of the Fermi level it is lowest (0.51) at −0.85 eV."]}, "run_times": {"this_property": ["Our DFT code, r²SCAN single point with density of states (8 atoms, 405 k-points, 2,304-point k-mesh for the density of states, spin-polarised): 19 s on 16 vCPUs (Intel Xeon)."]}}